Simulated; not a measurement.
{"formula": "Ca3LaCo8P8", "space_group": "P4/mmm", "property": "orbital make-up of the electronic states", "method": {"name": "r²SCAN, with Löwdin's projections of the states", "program": "our DFT code", "known_error": "In our tests on 61 crystals, our DFT code and VASP agreed within 0.05 eV on a centre and 1 point on a share nine times in ten, but another choice of orbitals often changes a share by 10 to 60% of itself, and typically moves a centre by 0.1 eV, or by 0.3 for an early metal's d and 0.7 for a metal's p."}, "notes": ["Our DFT code projects the states on free atoms' orbitals, made orthogonal by Löwdin's method, and our own script averages over energy, so counts and shares are approximate.", "A shell's centre is the mean energy of the middle 80% of its filled states, over all its element's atoms, and its marks are the means around their 10% and 90% points. Its count includes its share of the bonds, so a formally empty shell has one too.", "Energies are from the Fermi level, and states are counted down to −12 eV, or −17 for La 5d and P 3p. A shell may have gaps between its marks, so its centre is a mean and needn't be a level. Weight in a distant band can pull a mark far out, and the centre too.", "Densities of states are of both spins, and are converged to about 5%, except beside narrow peaks and in dips. Those at the Fermi level are averaged over about 0.1 eV, so beside a steep edge they take in its tail.", "The rest of the states lies in shells that aren't named, such as most elements' outer s, or in no orbital, as between the atoms. Most metals' empty p shells aren't projected on, so their neighbours' counts and shares take in part of that weight.", "The empty d shell of Ca is projected on for the shares, and not for the counts.", "The d shells of Ca and La are wide enough to take in part of the neighbours' states, so their weight in the filled states and at the Fermi level can be too high.", "The f shell of La is empty in the free atom, so its count is mixed in from other states, and its weight in the filled states and at the Fermi level depends much on the projection.", "The remaining notes are on the crystal's structure and ground state.", "r²SCAN puts the magnetic metals Cr, Fe and Co too low in energy beside many of their compounds, so one that has been made can seem unstable, most of all where that element is among its competing phases.", "r²SCAN can give a metal moments that are too large, or that the real one lacks, and can choose the wrong order."], "caution": "The crystal's structure or ground state is in some doubt; see the notes after the results.", "values": {"filled_shells": {"La 5d": {"electrons_per_atom": 2.2, "centre_eV": -3.04, "lower_mark_eV": null, "upper_mark_eV": -0.3}, "La 4f": {"electrons_per_atom": 0.2, "centre_eV": -1.89, "lower_mark_eV": -5.8, "upper_mark_eV": -0.2}, "Co 3d": {"electrons_per_atom": 8.0, "centre_eV": -2.25, "lower_mark_eV": -4.7, "upper_mark_eV": -0.7}, "P 3p": {"electrons_per_atom": 3.9, "centre_eV": -4.73, "lower_mark_eV": -6.6, "upper_mark_eV": -2.0}}, "states_at_the_fermi_level_per_eV_per_atom": 0.5, "mean_states_per_eV_per_atom_in_ranges_from_the_fermi_level": {"−1.5 to 0 eV": 0.87, "−0.3 to 0 eV": 0.52, "0 to 0.3 eV": 0.42, "0 to 1.5 eV": 0.51}, "shares_at_the_fermi_level_percent": {"Co 3d": 52, "P 3p": 20, "Ca 3d": 9, "La 5d": 8, "La 4f": 1, "the rest": 10}, "states_at_the_fermi_level_per_eV_per_atom_of_its_element": {"Ca 3d": 0.3, "La 5d": 0.79, "La 4f": 0.11, "Co 3d": 0.65, "P 3p": 0.25}}, "structure": {"cell": {"a": 3.836, "c": 19.719}, "sites": [["Ca", "1a", 0, 0, 0], ["Ca", "2h", 0.5, 0.5, 0.2417], ["La", "1b", 0, 0, 0.5], ["Co", "4i", 0, 0.5, 0.1208], ["Co", "4i", 0, 0.5, 0.362], ["P", "2g", 0, 0, 0.1769], ["P", "2g", 0, 0, 0.3062], ["P", "2h", 0.5, 0.5, 0.0647], ["P", "2h", 0.5, 0.5, 0.4176]], "relaxed_in": "r²SCAN", "starting_structure": "a guess, made by putting other elements into another crystal's structure, and relaxing or resizing it with learned potentials"}, "ground_state": {"method": "r²SCAN", "program": "our DFT code", "energy_above_hull_meV_per_atom": 1, "magnetic_order": "ferromagnetic", "kind_of_order_is_decided_in_this_method": false}, "notes_on_the_results": {"notes": ["Part of La 5d lies far down, among the s bands, which pull its lower mark down to −9.4 eV, so that isn't given as a value.", "Within 1.5 eV of the Fermi level the density of states, per eV and atom and averaged over about 0.1 eV, is highest (1.49) at the lower end of that range. Within 1.5 eV of the Fermi level it is lowest (0.30) at +0.65 eV.", "The remaining notes are on the crystal's structure and ground state.", "The magnetic order is undecided, since the lowest states are too close to rank with confidence."]}, "run_times": {"this_property": ["Our DFT code, r²SCAN single point with density of states, 2 runs (20 atoms, 243 k-points, 1,156-point k-mesh for the density of states, spin-polarised): 87 s to 1.7 min each on 16 vCPUs (AMD EPYC).", "Of these, the runs added for the analysis of the shells (methods run: r²SCAN) used 23 vCPU-minutes.", "Of these, the runs added for the analysis of the Fermi level (methods run: r²SCAN) used 27 vCPU-minutes.", "A calculation may also rest on runs that weren't added for it."]}}